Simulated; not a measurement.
{"formula": "AuIn5S8", "space_group": "F-43m", "property": "quasiparticle band gap", "method": {"name": "G₀W₀ from HSE06, without phonons or spin–orbit coupling, but for the values that name the coupling", "program": "dft", "known_error": "In our tests on six crystals whose gaps in r²SCAN are too narrow to start from, G₀W₀ from HSE06 without spin–orbit coupling was 0.1 to 0.5 eV wider than the measured gap."}, "notes": ["For the gap with spin–orbit coupling, each band edge is moved as the coupling moves it in r²SCAN.", "The DFT code gives the quasiparticle levels, and our own scripts extrapolate them in plane waves and k-points and interpolate them onto a denser mesh of k-points.", "Coordinates of k are in the reciprocal axes of the conventional cell.", "The remaining notes are on the crystal's structure and ground state.", "The ground state's two gaps alone don't show whether spin–orbit coupling has inverted the bands."], "values": {"band_gap_eV": 0.91, "gap_type": "indirect", "valence_top_at": "near k = (0.4, 0.4, 0)", "conduction_bottom_at": "Γ", "least_direct_gap_eV": 1.01, "least_direct_gap_at": "Γ", "numerical_error_eV": 0.09, "quasiparticle_weight_at_valence_top": 0.76, "quasiparticle_weight_at_conduction_bottom": 0.79, "gap_between_the_same_states_in_HSE06_eV": 0.62, "gap_between_the_same_states_with_bare_exchange_eV": 6.5, "band_gap_with_spin_orbit_eV": 0.85, "valence_top_with_spin_orbit_at": "near k = (0.5, 0.5, 0)", "least_direct_gap_with_spin_orbit_eV": 0.99}, "structure": {"cell": {"a": 10.857}, "sites": [["Au", "4a", 0, 0, 0], ["In", "4c", 0.25, 0.25, 0.25], ["In", "16e", 0.6305, 0.6305, 0.6305], ["S", "16e", 0.3838, 0.3838, 0.3838], ["S", "16e", 0.8684, 0.8684, 0.8684]], "relaxed_in": "r²SCAN", "starting_structure": "a calculated one from the Alexandria database"}, "ground_state": {"method": "r²SCAN", "program": "dft", "energy_above_hull_meV_per_atom": 22, "band_gap_eV": 0.15, "band_gap_with_spin_orbit_eV": 0.09, "magnetic_order": "none"}, "notes_on_the_results": {"notes": ["On 27 k-points, with the screening and the empty bands cut off at 100 eV, G₀W₀'s gap is an unconverged 0.70 eV. Extrapolating the mesh, from 16 and 27 points, changes that by +0.07 eV. Extrapolating the basis, by runs with harder PAW files and cutoffs of up to 260 eV on a coarser mesh, and by a remainder that is fitted to higher cutoffs in small cells, changes it by +0.14 eV. An edge lies between the mesh's points, where the correction is interpolated. The numerical error is about ±0.09 eV, mostly from the k-mesh.", "With the coupling, r²SCAN's least direct gap is 0.26 eV. Its bands are taken not to be inverted, since the states on the gap's two sides don't exchange their weights on the elements."]}, "run_times": {"this_property": ["G₀W₀@HSE06 quasiparticle energies with their ground state, 2 runs (14 atoms, 793 bands, 100 eV screening cutoff): 40 s (1 k-point) and 91 s (16 k-points) on 4 vCPUs (Intel Xeon).", "G₀W₀@HSE06 quasiparticle energies with their ground state, 4 runs (14 atoms): from 17 s (1 k-point, 868 bands, 105 eV screening cutoff) to 81 s (1 k-point, 3,132 bands, 260 eV screening cutoff) on 16 vCPUs (Intel Xeon), summing to 3.0 min.", "r²SCAN single point with band energies, 2 runs (14 atoms, 4×4×4 k-mesh): 20 s (bands at 4 k-points) and 25 s (bands at 9 k-points) on 4 vCPUs (Intel Xeon).", "r²SCAN+SOC single point with band energies, 2 runs (14 atoms, 4×4×4 k-mesh): 12 s (with a search for the band edges over many further k-points) and 24 s (bands at 9 k-points) on 16 vCPUs (Intel Xeon).", "Together these used 70 vCPU-minutes."]}}